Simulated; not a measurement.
{"formula": "NiSi", "space_group": "Pmmn", "property": "phonon spectrum", "method": {"name": "harmonic phonons by finite displacements in r²SCAN", "program": "The DFT code for the forces and phonopy 4.13 for the interpolation, with our own scripts for the force constants and sums", "known_error": "In our tests on crystals that r²SCAN makes metals without moments, the entropy at 298 K was typically 2% from the measured one and at worst 13% too low (13 crystals), the highest optical frequency at Γ, without any longitudinal shift, typically 4% and at worst 14% (14), and the zone's boundary wasn't tested."}, "notes": ["The force constants are from frozen waves at 15 distinct wavevectors, on a superlattice that is at least 11 Å across.", "The electrons are smeared by 0.15 eV, which weakens any anomaly that comes from the Fermi surface.", "The sums over the modes are given whether or not the crystal survives to each temperature, and leave out anharmonicity, thermal expansion and the electrons' part.", "The k-points can move a metal's low modes far: in our tests a denser mesh raised one by half in one metal, and made a large imaginary one real in another.", "An instability that the Fermi surface causes between the calculated wavevectors could be missed, as could a weak one to a uniform strain.", "The Debye temperature is that of a Debye spectrum with the same mean frequency, and can lie far from the usual one, which rests on the sound waves.", "The dispersion's lines are in the reciprocal axes of the conventional cell, and run from Γ up to the wave that doubles the primitive cell. A point with * is interpolated, which is least sure for the lowest branches, and can make a real mode imaginary.", "Wavevectors q are in the reciprocal axes of the conventional cell.", "The remaining notes are on the crystal's structure and ground state.", "The measured crystal that matches it was made under high pressure, and may be only metastable at normal pressure.", "A real form can lie above another if it is made at high pressure or temperature. DFT can also misrank two forms, as r²SCAN puts rutile above anatase, and hcp Co above bcc."], "values": {"has_imaginary_modes": false, "highest_frequency_cm-1": 441, "optical_frequencies_at_gamma_cm-1": [186, 202, 252, 257, 275, 279, 331, 385, 420], "frequencies_at_zone_boundary_cm-1": {"q = (1/2, 1/2, 0)": [78, 78, 177, 177, 203, 203, 267, 267, 353, 353, 379, 379], "q = (1/2, 1/2, 1/2)": [108, 108, 159, 159, 238, 238, 290, 290, 337, 337, 381, 381], "q = (0, 0, 1/2)": [125, 139, 144, 147, 228, 235, 259, 270, 289, 318, 407, 422], "q = (1/2, 0, 1/2)": [152, 152, 195, 195, 228, 228, 276, 276, 309, 309, 415, 415], "q = (1/2, 0, 0)": [162, 162, 191, 191, 196, 196, 275, 275, 309, 309, 407, 407], "q = (0, 1/2, 1/2)": [171, 171, 188, 188, 237, 237, 239, 239, 319, 319, 436, 436], "q = (0, 1/2, 0)": [182, 182, 192, 192, 202, 202, 242, 242, 323, 323, 420, 420]}, "dispersion_cm-1": {"(ζ, 0, 0)": {"ζ = 0": [0, 0, 0, 186, 202, 252, 257, 275, 279, 331, 385, 420], "ζ = 1/8*": [60, 60, 69, 186, 203, 245, 273, 274, 286, 328, 385, 416], "ζ = 1/4*": [115, 115, 126, 179, 204, 233, 271, 298, 301, 316, 389, 410], "ζ = 3/8*": [157, 160, 160, 168, 203, 218, 269, 295, 307, 309, 399, 408], "ζ = 1/2": [162, 162, 191, 191, 196, 196, 275, 275, 309, 309, 407, 407]}, "(0, ζ, 0)": {"ζ = 0": [0, 0, 0, 186, 202, 252, 257, 275, 279, 331, 385, 420], "ζ = 1/8*": [56, 58, 77, 189, 200, 248, 250, 275, 291, 330, 389, 416], "ζ = 1/4": [107, 112, 138, 195, 198, 235, 245, 263, 314, 327, 401, 411], "ζ = 3/8*": [150, 157, 180, 196, 202, 218, 242, 249, 324, 324, 414, 415], "ζ = 1/2": [182, 182, 192, 192, 202, 202, 242, 242, 323, 323, 420, 420]}, "(0, 0, ζ)": {"ζ = 0": [0, 0, 0, 186, 202, 252, 257, 275, 279, 331, 385, 420], "ζ = 1/8*": [39, 40, 73, 183, 198, 253, 259, 277, 278, 330, 388, 420], "ζ = 1/4*": [76, 78, 139, 173, 184, 255, 262, 275, 282, 326, 395, 420], "ζ = 3/8*": [107, 112, 159, 165, 193, 254, 258, 272, 287, 321, 403, 421], "ζ = 1/2": [125, 139, 144, 147, 228, 235, 259, 270, 289, 318, 407, 422]}}, "density_of_states": {"bin_width_cm-1": 25, "percent_of_modes": [0, 0, 1, 3, 4, 5, 9, 13, 6, 9, 10, 7, 8, 6, 0, 5, 11, 1]}, "mean_frequency_cm-1": 253, "mean_frequency_by_element_cm-1": {"Ni": 199, "Si": 308}, "debye_temperature_of_the_mean_frequency_K": 486, "widest_gap_cm-1": 26, "branch_groups": [{"branches": 10, "range_cm-1": [0, 353], "kinetic_energy_percent": {"Ni": 58, "Si": 42}}, {"branches": 2, "range_cm-1": [379, 441], "kinetic_energy_percent": {"Si": 89, "Ni": 11}}], "zero_point_energy_meV_per_atom": 47.1, "vibrational_free_energy_meV_per_atom": {"50 K": 47, "100 K": 45, "200 K": 35, "298 K": 15, "600 K": -87, "1000 K": -280}, "vibrational_entropy_J_per_K_mol_atoms": {"50 K": 1.0, "100 K": 5.2, "200 K": 15.4, "298 K": 23.6, "600 K": 39.8, "1000 K": 52.3}, "isochoric_heat_capacity_J_per_K_mol_atoms": {"50 K": 2.8, "100 K": 10.2, "200 K": 18.8, "298 K": 21.8, "600 K": 24.1, "1000 K": 24.6}, "isochoric_specific_heat_at_298_K_J_per_g_K": 0.503, "mean_on_site_force_constant_N_per_m": {"Ni": 153, "Si": 168}, "rms_displacement_along_one_axis_at_298_K_Å": {"Ni": 0.071, "Si": 0.071}, "rms_displacement_along_one_axis_at_0_K_Å": {"Ni": 0.041, "Si": 0.047}, "rms_displacement_by_axis_at_298_K_Å": {"Ni": {"a": 0.08, "b": 0.073, "c": 0.058}, "Si": {"a": 0.079, "b": 0.074, "c": 0.058}}}, "measured": ["Measured on NiSi (Pnma): Debye temperature 497 K (single crystal, calorimetric, T^3 term of the low-temperature specific heat).", "Measured on NiSi (Pnma): heat capacity 22.8 J/(K·mol of atoms) (293 K).", "Measured on NiSi (Pnma): heat capacity 10.9 cal/(mol K) (293 K).", "Measured on NiSi (Pnma): heat capacity 45.54 J/(mol K) (298.15 K, adiabatic calorimetry).", "Measured on SiNi (Pnma): highest zone-centre phonon 398 cm⁻¹ (film, Raman scattering at room temperature).", "Measured on NiSi (Pnma): standard entropy 44.4 J/(mol K) (298 K).", "Measured on NiSi (Pnma): standard entropy 10.634 cal/(mol K) (298 K)."], "structure": {"origin_choice": 2, "cell": {"a": 2.963, "b": 3.272, "c": 4.669}, "sites": [["Ni", "2a", 0.25, 0.25, 0.1569], ["Si", "2a", 0.25, 0.25, 0.6566]], "relaxed_in": "r²SCAN", "starting_structure": "a measured one from the Crystallography Open Database"}, "ground_state": {"method": "r²SCAN", "program": "dft", "energy_above_hull_meV_per_atom": 61, "magnetic_order": "none"}, "notes_on_the_results": {"notes": ["The zone's boundary is listed only where a wave doubles the cell. The softest mode there has 77% of its kinetic energy on Ni and 23% on Si. Ni moves furthest.", "The remaining notes are on the crystal's structure and ground state.", "The crystal lies 61 meV per atom above another structure of this formula, a measured one (COD 2300558) in space group Pnma."]}, "run_times": {"this_property": ["r²SCAN single point (4 atoms, 2,880 k-points): 17 s on 4 vCPUs (AMD EPYC).", "r²SCAN single point, 21 runs: from 14 s (4 atoms, 2,880 k-points) to 31 s (8 atoms, 1,440 k-points) on 16 vCPUs (AMD EPYC), summing to 8.3 min.", "r²SCAN single point, 22 runs (16 atoms, 720 k-points): 33 to 60 s each on 16 vCPUs (AMD EPYC), summing to 18 min.", "phonopy, phonon spectrum and thermal properties from given force constants (4 atoms): 2 s on 4 vCPUs (AMD EPYC).", "phonopy, phonon density of states from given force constants (4 atoms): 2 s on 4 vCPUs (AMD EPYC).", "phonopy, phonon dispersion from given force constants (4 atoms): 2 s on 4 vCPUs (AMD EPYC).", "Together these used 6.9 vCPU-hours."]}}